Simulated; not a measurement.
{"formula": "C15H14F3N3O3", "space_group": "P-1", "property": "relaxed structure and formation energy", "method": {"name": "r²SCAN+rVV10", "program": "dft", "known_error": "On molecular and organic crystals with hydrogen in our tests, none with a Hubbard U, it put 14 formation energies 0.1 eV per atom below their measured enthalpies, and made volumes 5% too small, on average. Its competing phases and elements may have used any of our builds. Put on one zero, their energies agreed within 0.13 meV per atom in nine of ten, but about one magnetic run in fifty ended in another state."}, "notes": ["The hull is built from a list of measured and predicted phases of these elements, in the same method. Most of those were relaxed by a learned potential and then loosely by DFT, which in a few left the potential's cell as it was.", "The formation energy leaves out zero-point energy, which matters with so much hydrogen.", "The cohesive energy is relative to free atoms, and not to free molecules.", "An organic compound can lie far above the hull and still keep, since its bonds change only over high barriers.", "The groups are judged by their atoms' distances, and leave out bonds to metals.", "A label such as C1 counts that element's sites, in the structure's order.", "The formation energy is relative to graphite, H₂ molecules, O₂ molecules, N₂ molecules and F₂ molecules.", "Our list of phases has no other structure of this formula, so none was compared.", "In a crystal of molecules, the gap in r²SCAN+rVV10 was typically 35 to 45% narrower than by G₀W₀ in our tests."], "structure": {"cell": {"a": 6.156, "b": 9.426, "c": 13.139, "alpha": 74.94, "beta": 83.81, "gamma": 83.05}, "sites": [["C", "2i", 0.0093, 0.3164, 0.2833], ["C", "2i", 0.0195, 0.9403, 0.6332], ["C", "2i", 0.0358, 0.1526, 0.0854], ["C", "2i", 0.0535, 0.5591, 0.7616], ["C", "2i", 0.1294, 0.3236, 0.6383], ["C", "2i", 0.1294, 1.0103, 0.1278], ["C", "2i", 0.131, 0.4085, 0.8116], ["C", "2i", 0.1909, 0.832, 0.9137], ["C", "2i", 0.207, 0.0731, 0.8349], ["C", "2i", 0.251, 0.3229, 0.7348], ["C", "2i", 0.2824, 0.436, 0.5691], ["C", "2i", 0.3239, 0.1492, 0.359], ["C", "2i", 0.319, 0.6859, 0.9592], ["C", "2i", 0.3437, 0.981, 0.3871], ["C", "2i", 0.435, 0.4009, 0.6609], ["H", "2i", -0.0094, 0.3498, 0.8513], ["H", "2i", 0.0464, 0.6434, 0.3565], ["H", "2i", 0.1339, 0.2445, 0.055], ["H", "2i", 0.1575, 0.2167, 0.6192], ["H", "2i", 0.2057, 0.5492, 0.5525], ["H", "2i", 0.242, 0.4071, 0.8716], ["H", "2i", 0.3064, 0.987, 0.1294], ["H", "2i", 0.3552, 0.4119, 0.4954], ["H", "2i", 0.3414, 0.1942, 0.4262], ["H", "2i", 0.4183, 0.9375, 0.3211], ["H", "2i", 0.4279, 0.93, 0.4578], ["H", "2i", 0.4383, 0.1949, 0.2931], ["H", "2i", 0.4245, 0.6777, 0.3496], ["H", "2i", 0.4912, 0.4933, 0.6832], ["O", "2i", 0.1189, 0.9426, 0.4087], ["O", "2i", 0.2137, 0.9458, 0.6365], ["O", "2i", 0.3389, 0.1797, 0.7955], ["N", "2i", 0.0099, 0.8969, 0.1683], ["N", "2i", 0.0968, 0.1815, 0.3298], ["N", "2i", 0.3151, 0.9423, 0.8753], ["F", "2i", 0.1902, 0.5751, 0.9905], ["F", "2i", 0.4191, 0.6925, 0.044], ["F", "2i", 0.4768, 0.6493, 0.8889]], "relaxed_in": "r²SCAN+rVV10", "before_relaxation": {"source": "a measured one from the Crystallography Open Database", "space_group": "P-1", "cell": {"a": 6.202, "b": 9.415, "c": 13.871, "alpha": 73.69, "beta": 84, "gamma": 83.21}, "sites": [["C", "2i", 0.0087, 0.292, 0.2799], ["C", "2i", 0.0207, 0.9641, 0.6294], ["C", "2i", 0.0237, 0.1341, 0.0863], ["C", "2i", 0.057, 0.5851, 0.7629], ["C", "2i", 0.1057, 0.3553, 0.6451], ["C", "2i", 0.1201, 0.9932, 0.1286], ["C", "2i", 0.1404, 0.432, 0.8095], ["C", "2i", 0.2009, 0.8533, 0.9099], ["C", "2i", 0.2101, 0.0955, 0.8292], ["C", "2i", 0.2429, 0.3507, 0.7324], ["C", "2i", 0.2541, 0.4664, 0.5734], ["C", "2i", 0.3224, 0.1249, 0.3562], ["C", "2i", 0.3324, 0.708, 0.9543], ["C", "2i", 0.3377, 0.957, 0.3953], ["C", "2i", 0.416, 0.4322, 0.656], ["H", "2i", 0.0224, 0.3779, 0.8481], ["H", "2i", 0.0479, 0.609, 0.3469], ["H", "2i", 0.1048, 0.2171, 0.0571], ["H", "2i", 0.118, 0.2602, 0.6304], ["H", "2i", 0.1878, 0.5705, 0.5561], ["H", "2i", 0.2501, 0.4319, 0.8553], ["H", "2i", 0.2744, 0.9758, 0.1286], ["H", "2i", 0.309, 0.4399, 0.5112], ["H", "2i", 0.34, 0.1737, 0.4101], ["H", "2i", 0.4037, 0.9086, 0.3446], ["H", "2i", 0.4128, 0.9192, 0.4586], ["H", "2i", 0.422, 0.1598, 0.2985], ["H", "2i", 0.4587, 0.6353, 0.3549], ["H", "2i", 0.4657, 0.5171, 0.6715], ["O", "2i", 0.1129, 0.92, 0.4179], ["O", "2i", 0.2133, 0.9692, 0.6313], ["O", "2i", 0.3381, 0.205, 0.7866], ["N", "2i", 0.0063, 0.8763, 0.1712], ["N", "2i", 0.0982, 0.1543, 0.3265], ["N", "2i", 0.3217, 0.9658, 0.8685], ["F", "2i", 0.2085, 0.5953, 0.9894], ["F", "2i", 0.4394, 0.7169, 0.0308], ["F", "2i", 0.4802, 0.6705, 0.8864]]}}, "values": {"formation_energy_eV_per_atom": -0.292, "energy_above_hull_meV_per_atom": 363, "cohesive_energy_eV_per_atom": 4.87, "band_gap_eV": 2.81, "gap_is_direct": false, "least_direct_gap_eV": 2.84, "density_g_per_cm3": 1.56, "volume_Å3_per_atom": 9.59, "magnetic_order": "none", "covalent_groups_of_non_metals_per_formula_unit": {"C15H14F3N3O3": 1}, "dimensions_of_bonding": 0, "is_polar": false, "nearest_neighbours_Å": {"C–H": 1.08, "C–C": 1.21, "C–O": 1.21, "C–N": 1.33, "C–F": 1.34}, "neighbours": {"C1": "1 C at 1.21 Å and 1 N at 1.33 Å (C–C–N 175°)", "C2": "2 O at 1.21 and 1.34 Å and 1 N at 1.38 Å", "C3": "1 H at 1.08 Å and 2 C at 1.38 and 1.39 Å (C–C–C 115°)", "C4": "2 C at 1.21 and 1.45 Å (178° apart)", "C5, C7, C11 and C15": "2 H at 1.09 Å (108 to 109° apart) and 2 C at 1.45 to 1.55 Å (C–C–C 89 to 114°)", "C6": "1 H at 1.09 Å, 1 N at 1.33 Å and 1 C at 1.39 Å (N–C–C 123°)", "C8": "1 N at 1.33 Å and 2 C at 1.38 and 1.51 Å", "C9": "1 O at 1.33 Å and 2 N at 1.33 and 1.34 Å", "C10": "1 O at 1.45 Å and 3 C (1 at 1.53 and 2 at 1.54 Å)", "C12": "2 H at 1.09 Å (110° apart), 1 N at 1.47 Å and 1 C at 1.52 Å (N–C–C 100°)", "C13": "3 F (2 at 1.34 and 1 at 1.35 Å) and 1 C at 1.51 Å", "C14": "2 H at 1.08 and 1.09 Å (111° apart), 1 O at 1.45 Å and 1 C at 1.52 Å (O–C–C 105°)", "H1, H2, H3, H4, H5, H6, H7, H8, H9, H10, H11, H12, H13 and H14": "1 C at 1.08 to 1.09 Å", "O1 and O3": "2 C at 1.33 to 1.45 Å (110 to 120° apart)", "O2": "1 C at 1.21 Å", "N1 and N3": "2 C at 1.33 to 1.34 Å (115 to 116° apart)", "N2": "3 C (1 at 1.33, 1 at 1.38 and 1 at 1.47 Å)", "F1, F2 and F3": "1 C at 1.34 to 1.35 Å"}, "lowest_mixture_of_other_formulas": [{"formula": "C", "share_of_atoms": 0.368}, {"formula": "NH4HCO3", "space_group": "Pccn", "share_of_atoms": 0.263, "formation_energy_eV_per_atom": -0.965, "structure_is_from": "the Materials Project"}, {"formula": "NH4HF2", "space_group": "Pmna", "share_of_atoms": 0.21, "formation_energy_eV_per_atom": -1.183, "structure_is_from": "the Materials Project"}, {"formula": "NH4F", "space_group": "P-43m", "share_of_atoms": 0.158, "formation_energy_eV_per_atom": -0.962, "structure_is_from": "our own calculations"}], "energy_above_that_mixture_meV_per_atom": 363}, "measured": ["Measured at 123 K: a = 6.202 Å, b = 9.415 Å, c = 13.871 Å, α = 73.69°, β = 84.00° and γ = 83.21° (Duret et al., The Journal of organic chemistry, 2017; COD 4032145). The relaxed volume is 5.4% smaller. In the measured cell, the relaxed fractional coordinates put the farthest atom 0.51 Å from its measured place."], "notes_on_the_results": {"notes": ["DFT reaches this structure both by itself and after a learned potential has taken the relaxation's first steps. No distortion of lower symmetry was looked for, except any that an order of spins or orbitals brings, so the crystal may be unstable against one.", "Its volume ends 5% smaller than in the measured structure from which it began. The calculation leaves out thermal and zero-point expansion.", "The strongest bonds, judged by their lengths, form separate C₁₅H₁₄O₃N₃F₃ groups, and the shortest contact between those is H–H at 2.20 Å. Between atoms other than H it is F–F at 2.84 Å.", "The NH₄F in the mixture lies 11 meV per atom below a measured form, which is in space group P6_3mc (COD 2107259).", "No moments survive from a start with parallel spins.", "The band gap is indirect, from the zone-boundary point k = (0.5, 0.5, 0) to the zone-boundary point k = (0, 0.5, 0.5). The least direct gap lies at a point near k = (0.02, 0.15, −0.07). Here k is in the reciprocal axes of the conventional cell."]}, "run_times": {"relaxation_and_ground_state": ["The learned potential PET-MAD, first guess at the structure, which DFT may not use (76 atoms): 55 s on 4 vCPUs (AMD EPYC).", "r²SCAN+rVV10 single point, 2 runs (76 atoms, 18 k-points, spin-polarised): 14 to 31 s each on 16 vCPUs.", "r²SCAN+rVV10 relaxation, 4 runs (76 atoms): from 17 s (18 k-points, 2 steps) to 45 s (18 k-points, 16 steps) on 16 vCPUs, summing to 2.2 min.", "r²SCAN+rVV10 single point with band energies, 2 runs (76 atoms, 18 k-points): 37 s (bands at 68 k-points) and 43 s (bands at 88 k-points) on 16 vCPUs.", "Together these used 72 vCPU-minutes."]}}